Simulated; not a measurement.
{"formula": "La2Pd3ZnSn4", "space_group": "P-4m2", "property": "surface energy and work function", "of": {"face": "(1 0 0)", "terminations": ["LaPd2Sn2, with LaPdZnSn2 at 2.28 Å beneath it as cut", "LaPdZnSn2, with LaPd2Sn2 at 2.27 Å beneath it as cut"]}, "method": {"name": "r²SCAN on a slab", "program": "dft", "known_error": "In our r²SCAN tests, work functions were 0.2 eV too low on average and up to 0.7 (37 faces of 16 crystals), and five elements' mean surface energies within 21% of measurement; compounds' are untested."}, "notes": ["The surface stress is rough: in our test on one face of a metal, it went from 0.8 to 1.9 N/m with the mesh and the thickness.", "The cut breaks 12.0 La–Sn (3.44 to 3.62 Å), 10.0 La–Pd (3.50 to 3.52 Å), 6.0 Pd–Sn (2.69 to 2.70 Å), 4.0 Pd–Zn (3.22 Å), 4.0 Sn–Sn (3.22 Å), 2.0 La–Zn (3.52 Å) and 2.0 Zn–Sn (2.70 Å) bonds per nm², for the two new faces together.", "The slab's two sides differ, so its energy and stress are their means, and any pair of numbers is in the order of the terminations.", "The slab is bare and stoichiometric. A learned potential (PET-OMat) chose its cut and starting positions, from which r²SCAN relaxed it, with its middle held. A reconstruction may have been missed, and no other thickness was tried.", "The values leave out spin–orbit coupling."], "values": {"mean_surface_energy_J_per_m2": 1.03, "work_function_eV": [4.08, 4.07], "mean_tensile_surface_stress_averaged_over_directions_N_per_m": 2.0, "outer_atoms_move_out_from_slab_middle_A": [{"La": -0.24, "Pd": {"least": -0.35, "greatest": -0.03}, "Sn": 0.27}, {"La": -0.17, "Pd": -0.1, "Zn": 0.26, "Sn": {"least": -0.04, "greatest": 0.19}}]}, "structure": {"cell": {"a": 4.55, "c": 11.004}, "sites": [["La", "2g", 0, 0.5, 0.2438], ["Pd", "1a", 0, 0, 0], ["Pd", "2g", 0, 0.5, 0.6298], ["Zn", "1b", 0.5, 0.5, 0], ["Sn", "1c", 0.5, 0.5, 0.5], ["Sn", "1d", 0, 0, 0.5], ["Sn", "2g", 0, 0.5, 0.868]], "relaxed_in": "r²SCAN", "starting_structure": "a calculated one from the Alexandria database", "slab": {"atoms": 30, "thickness_A": 13.6, "surface_cell": {"a": 4.55, "b": 11.0, "gamma": 90.0}}}, "ground_state": {"method": "r²SCAN", "program": "dft", "energy_above_hull_meV_per_atom": 7, "magnetic_order": "none"}, "run_times": {"this_property": ["The learned potential PET-OMat, first guess at the structure, which DFT may not use (10 atoms): 12 s on 4 vCPUs (AMD EPYC).", "The learned potential PET-OMat, screening and relaxations of candidate slabs, 3 runs (at most 112 atoms): from 31 s (1 face) to 4.3 min (13 faces) on 16 vCPUs (Intel Xeon), summing to 5.4 min.", "r²SCAN relaxation in a fixed cell, 3 runs (cell with vacuum): from 18 s (10 atoms, 64 k-points, 5 steps) to 2.3 min (30 atoms, 32 k-points, 8 steps) on 16 vCPUs (Intel Xeon), summing to 4.5 min.", "r²SCAN single point, 5 runs: from 28 s (10 atoms, 864 k-points) to 2.3 min (30 atoms, 60 k-points, cell with vacuum) on 16 vCPUs (Intel Xeon), summing to 6.7 min.", "r²SCAN single point (10 atoms, 144 k-points, cell with vacuum): 64 s on 4 vCPUs (Intel Xeon).", "Together these used 4.5 vCPU-hours.", "These runs were for 3 cuts of its faces together."]}}